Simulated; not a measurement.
{"formula": "Y3Sc2Mg2", "space_group": "Cmmm", "property": "plasma frequency and Fermi velocity", "method": {"name": "r²SCAN", "program": "The DFT code and BoltzTraP2 26.3.1", "known_error": "In our tests on 28 metals, its plasma frequencies missed the measured ones by 13% in the median and were mostly too high, most of all in the magnets Fe and FeSn, at 1.7 and 2.6 times the measured."}, "notes": ["BoltzTraP2 interpolated the bands from 1092 irreducible k-points. The sums over the Fermi surface are at 300 K, without spin–orbit coupling. The plasma frequency is Drude's, unscreened. All electrons are taken to have one mean free path λ, which isn't calculated. Correlations that make electrons heavier are left out.", "These are the figures of the magnetic order that is given, and can change much with that order."], "caution": "The crystal's structure or ground state is in some doubt; see the notes after the results.", "values": {"plasma_frequency_eV": 1.79, "rms_fermi_velocity_1e5_m_per_s": 2.23, "resistivity_times_mean_free_path_1e-16_ohm_m2": 40.4, "lowest_plasma_frequency_eV": 1.02, "highest_plasma_frequency_eV": 2.65, "resistivity_times_mean_free_path_along_best_axis_1e-16_ohm_m2": 21.3, "resistivity_times_mean_free_path_along_worst_axis_1e-16_ohm_m2": 87.6}, "structure": {"cell": {"a": 5.085, "b": 22.625, "c": 3.419}, "sites": [["Y", "2a", 0, 0, 0], ["Y", "4i", 0, 0.1539, 0], ["Sc", "4j", 0, 0.2844, 0.5], ["Mg", "4j", 0, 0.4279, 0.5]], "relaxed_in": "r²SCAN", "starting_structure": "a calculated one from the Alexandria database"}, "ground_state": {"method": "r²SCAN", "program": "dft", "energy_above_hull_meV_per_atom": 80, "magnetic_order": "antiferromagnetic"}, "notes_on_the_results": {"notes": ["The plasma frequency is 2.65 eV along c, 1.22 along a and 1.02 along b, with a root mean square of 1.79. On their own k-mesh, these sums have 0.69 states per eV and atom at the Fermi level.", "The resistivity times λ is 21.3 × 10⁻¹⁶ Ω m² along c, 62.8 along a and 87.6 along b, with a harmonic mean of 40.4.", "The remaining notes are on the crystal's structure and ground state.", "Only some starts reach its moments, and DFT often gives such a metal moments that the real one lacks, so this one's may not be real."]}, "run_times": {"this_property": ["r²SCAN single point with band energies, 8 runs (14 atoms, 264 k-points, spin-polarised): from 66 s (bands at 147 k-points) to 2.2 min (bands at 320 k-points) on 16 vCPUs (AMD EPYC), summing to 13 min.", "BoltzTraP2, band interpolation and Boltzmann transport, 4 runs (14 atoms, 26 bands): from 4 s (55 irreducible k-points) to 9 s (1,092 irreducible k-points) on 4 vCPUs (Intel Xeon), summing to 24 s.", "Together these used 3.6 vCPU-hours."]}}